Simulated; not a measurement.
{"formula": "Al4SiO8", "space_group": "C2/m", "property": "electronic permittivity and Born charges", "method": {"name": "HSE06 perturbation theory, with the ions held, on the structure from r²SCAN", "program": "dft", "known_error": "In our tests of HSE06 on 19 crystals without moments, the electronic permittivity was typically 2% from the measured one, and at worst 35% too low."}, "notes": ["The indices and the reflectance, at normal incidence, hold well below the gap and above the vibrations, and the polarisability is by Clausius and Mossotti's relation. A single permittivity is a mean over directions, and the single index and the reflectance follow from the mean electronic permittivity. The principal indices are listed lowest first, and the birefringence is their spread.", "Tensors have x along a and y in the plane of a and b, and a Born tensor is that of the atom at its site's listed position, with a row for each direction of the field. An element's sites are numbered in the structure's order.", "The structure's stability wasn't tested in HSE06.", "The remaining notes are on the crystal's structure and ground state.", "The gap in r²SCAN is typically 20 to 30% too narrow, by our tests."], "values": {"electronic_permittivity": 2.87, "refractive_index": 1.7, "principal_refractive_indices": [1.671, 1.696, 1.719], "birefringence": 0.048, "reflectance_below_the_gap": 0.067, "electronic_polarisability_Å3_per_formula_unit": 11.3, "electronic_permittivity_tensor": [[2.83, 0, -0.04], [0, 2.95, 0], [-0.04, 0, 2.84]], "born_charges_e": [{"site": "Al1", "mean": 3.01, "tensor": [[3.07, 0, 0], [0, 3.08, 0], [0.01, 0, 2.89]]}, {"site": "Al2", "mean": 2.71, "tensor": [[2.84, 0, -0.21], [0, 2.71, 0], [-0.12, 0, 2.59]]}, {"site": "Si", "mean": 3.75, "tensor": [[2.85, 0, 0.22], [0, 4.37, 0], [-0.1, 0, 4.04]]}, {"site": "O1", "mean": -1.84, "tensor": [[-2.26, 0, 0.24], [0, -1.97, 0], [0.18, 0, -1.3]]}, {"site": "O2", "mean": -1.91, "tensor": [[-1.51, 0, -0.4], [0, -1.96, 0], [-0.42, 0, -2.27]]}, {"site": "O3", "mean": -1.96, "tensor": [[-1.93, 0, -0.11], [0, -1.89, 0], [-0.12, 0, -2.05]]}, {"site": "O4", "mean": -1.89, "tensor": [[-1.63, 0, 0.38], [0, -2.17, 0], [0.52, 0, -1.88]]}]}, "measured": ["Measured on Al4SiO8 (2:1 mullite, Pbam): refractive index 1.66 (approximate average index)."], "structure": {"cell": {"a": 11.779, "b": 2.854, "c": 9.036, "beta": 125.56}, "sites": [["Al", "4i", 0.2415, 0, 0.6399], ["Al", "4i", 0.4611, 0, 0.2804], ["Si", "2a", 0, 0, 0], ["O", "4i", 0.1116, 0, 0.6974], ["O", "4i", 0.1577, 0, 0.2116], ["O", "4i", 0.3558, 0, 0.5391], ["O", "4i", 0.4427, 0, 0.0728]], "relaxed_in": "r²SCAN", "starting_structure": "a calculated one from the Open Quantum Materials Database"}, "ground_state": {"method": "r²SCAN", "program": "dft", "energy_above_hull_meV_per_atom": 61, "magnetic_order": "none"}, "run_times": {"this_property": ["HSE06 single point (13 atoms, 20 k-points): 8 s on 16 vCPUs (AMD EPYC).", "HSE06 DFPT permittivity and Born charges with their ground state (13 atoms, 20 k-points, 48-point k-mesh for the field's response in a reduced basis, 256-point k-mesh for the sum of the electric susceptibility, 80-point k-mesh for the exact exchange in that response): 33 min on 32 vCPUs (AMD EPYC).", "Together these used 18 vCPU-hours."]}}